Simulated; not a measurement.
{"formula": "SrAgSBr", "space_group": "R-3m", "property": "refractive index and optical absorption", "method": {"name": "r²SCAN+rVV10 by independent particles, moved to HSE06's gap, without excitons, local fields, phonons or spin–orbit coupling", "program": "dft", "known_error": "In our tests on 54 crystals with direct gaps over 1.2 eV, it missed the refractive index measured below the gap by 3% on average, while Abbe numbers were about a quarter too high, and absorption near the edge was often only half the measured."}, "notes": ["Local fields would lower the index and the absorption most for light polarised perpendicular to its layers. In our tests on four layered semiconductors, that index less the one within the layers was 0.2 to 0.6 too high, so a large birefringence may be half the real one, and a small one many times too small or of the wrong sign.", "The onsets share the error of HSE06's gap. In our tests on 80 compounds of Cu or Ag, HSE06 missed the measured gap by 0.35 eV on average, and was usually too narrow.", "The remaining notes are on the crystal's structure and ground state.", "r²SCAN+rVV10 puts Cu's and Ag's filled d levels too high, so such a compound's gap is typically 0.6 to 1.1 eV too narrow, and can close."], "structure": {"cell": {"a": 4.331, "c": 39.82}, "sites": [["Ag", "6c", 0, 0, 0.1879], ["Sr", "6c", 0, 0, 0.4135], ["S", "6c", 0, 0, 0.1215], ["Br", "6c", 0, 0, 0.2952]], "relaxed_in": "r²SCAN+rVV10", "starting_structure": "a calculated one from the Alexandria database"}, "values": {"refractive_index_at_long_wavelengths": 2.11, "electronic_permittivity": 4.45, "refractive_index_at_589_nm": 2.21, "refractive_index_at_589_nm_by_polarisation": {"across c": 2.22, "along c": 2.18}, "birefringence_at_long_wavelengths": 0.022, "birefringence_at_589_nm": 0.036, "abbe_number": 12, "onset_of_direct_absorption_at_1_per_μm_eV": 2.79, "onset_above_band_gap_eV": 0.04, "onset_of_direct_absorption_at_10_per_μm_eV": 4.11, "direct_absorption_at_589_nm_per_μm": 0, "efficiency_of_an_ideal_solar_cell_0.5_μm_thick_by_direct_absorption_percent": 7.1}, "ground_state": {"method": "r²SCAN+rVV10", "program": "dft", "energy_above_hull_meV_per_atom": 35, "magnetic_order": "none"}, "notes_on_the_results": {"notes": ["Every transition is moved up by 0.69 eV, which makes the least direct gap 2.76 eV, as in HSE06. That is also its band gap, to within 0.02 eV.", "The transition across r²SCAN+rVV10's least direct gap, at Γ, is weak: its Kane energy 2|p|²/m is 0.53 eV, as a mean over polarisations (0.00 across c and 1.6 along c). The first transition at that point whose mean Kane energy is 1 eV or more lies 0.04 eV higher.", "The polarisations' onsets lie close together: their spread, from where one reaches 1 per μm to where all do, is 0.02 eV.", "Up to 10 eV, the mean ε₂, smoothed by 0.1 eV, has peaks of 5.6 at 5.9 eV, 6.0 at 7.0 eV and 5.7 at 8.3 eV.", "Sunlight (AM1.5G) offers 3.5 mA/cm² above the band gap of 2.75 eV, of which a film 500 nm thick on a mirror, with no reflection at its front, absorbs 3.2. With only the radiative loss of a perfect absorber with that gap, a film's efficiency would be 7.1%."]}, "run_times": {"this_property": ["HSE06 single point with band energies (8 atoms, 64 k-points, bands at 3 k-points): 15 s on 16 vCPUs (AMD EPYC).", "r²SCAN+rVV10 single point with independent-particle optics (8 atoms, 100 k-points, 92 bands, k·p interpolation between the k-points): 57 s on 4 vCPUs (Intel Xeon).", "r²SCAN+rVV10 single point with independent-particle optics (8 atoms, 100 k-points, 1 k-point for the optics, 25 empty bands): 32 s on 4 vCPUs (Intel Xeon).", "Together these used 9.9 vCPU-minutes."]}}